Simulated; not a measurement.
{"film": "amorphous In–Ga–Zn oxide (In:Ga:Zn = 2:1:1)", "defect": "one H in an oxygen vacancy", "series": "Single H atoms in oxygen vacancies in amorphous In–Ga–Zn oxide (In:Ga:Zn = 2:1:1), from site to site", "method": "Plane-wave PAW DFT in our DFT code, at the one k-point (¼, ¼, ¼) and at the film's own fixed lattice. r²SCAN found the structures, with the middle of a smooth cutoff at 330 eV in the searches and then at 540 eV. HSE06, DD-PBE0 and HISS are single points at those structures, at 510 eV. DD-PBE0 has 1/ε∞ = 0.267 of exact exchange, by the film's calculated ε∞, and HISS is a double range-separated hybrid. An even number of electrons was relaxed without spin, and then tested for a lower magnetic state in r²SCAN, but in the hybrids only at saddles with a narrow gap. \"HSE06, relaxed\" is no single point, but has each structure converged again in HSE06. At each charge DFT relaxed starting structures about the site, and for a full shell that stayed there a learned potential proposed more. The lowest form at the site was taken, which needn't be the lowest in the cell. Where hops were searched, it then settled, step by step, into any lower minimum that it reaches with its electrons kept, either over less than 0.2 eV or, if that minimum is no hop away, by a way no higher than its lowest hop. Values are for the settled form unless they say otherwise. Only forms with the H on metal were searched, and a hydroxyl beside trapped electrons may lie lower. Further electrons count as the defect's if a metal within 4.2 Å of the H has a good share of them, so their trap may be a new bond beside it. Some starts at −1 moved metals or an O by 1 to 3 Å to make room for one, and how fast such a form arises is unknown. The learned potential followed up only the first round of those starts, and only where that gave a new or lower form. A formation energy has the Fermi level at the conduction edge, counts O from ½O₂ and H from ½H₂ at rest, and has Kumagai and Oba's correction for a charge's images. A level (q/q′) is the Fermi level at which those charges tie. Levels are counted from the same method's conduction edge in the perfect cell, with its atoms at rest, so a negative one is in the gap and a positive one in the band. That edge is at Γ, from a 2×2×2 mesh. Electrons that spread over more than a quarter of the atoms are the band's, and give no value. Atoms' shares and charges, lengths and harmonic wavenumbers are r²SCAN's. A free energy adds the ideal gas and three modes for each atom that comes or goes, and no other change in the film's vibrations or edges. To see whether the glass itself had relaxed, each full shell's form was undone, with any missing O put back in the best of up to 25 holes. A form one hop away wasn't, and may include such a gain. It's the end of one of the lowest few hops, and others may end lower. In, Ga and Zn count as bonded to O within 2.65, 2.35 and 2.5 Å, and to H within 2.45, 2.2 and 2.25. A bond to O is broken or made if it passes that by 0.15 Å on both sides. Coordinates are in Å from the O, the vacant site, the H or the middle of two H.", "film's_making": "The film is modelled by 8 cubic, periodic and stoichiometric cells of 171 atoms, with no surface and no hydrogen of their own. A learned potential cooled each from a melt, at 10 K/ps from 1,900 to 700 K, at no pressure. r²SCAN relaxed the cells to zero pressure, though a cube keeps a shear stress of about 1 GPa, and aged them: it put a vacancy (neutral, and +2) or a proton at each O, or a hydride beside each metal atom, relaxed, undid that and relaxed again, and kept any form that was over 0.04 eV lower with no O–O or metal–metal bond. A wider search can still find lower ones. A sputtered or ALD film isn't made so, and its structure may differ.", "known_errors": "At 34 sites r²SCAN's search was repeated with twice the effort and another seed. Of their 60 forms, 49 kept their energy within 0.05 eV. Seven came out lower, by up to 0.4 eV (about 30% of r²SCAN's gap), and four higher, by up to 0.75. Forms in five compositions were relaxed again in cells eight times as large, in r²SCAN at the lower cutoff and with no new search. Some bare vacancies then gave their electrons to the band, and fell by 0.4 to 1.5 eV (30% of r²SCAN's gap or more), so the small cell can hold forms that a film wouldn't. They were all three neutral ones whose filled level lay within 0.3 eV of the conduction edge, three of 13 from there to 0.7, and seven of nine at +1 within 0.6, but none of 13 deeper forms. With electrons kept at the defect, 39 levels moved by 0.05 eV (root mean square; 4% of that gap), and 81 formation energies by 0.06, but 20 others, in which more than five atoms move over 0.5 Å, by 0.18 (15%). At the same structures, 16 r²SCAN levels differed in VASP by 0.04 eV, and 40 formation energies by 0.07 (root mean squares; 3 and 5% of the gap). From each method's conduction edge, 29 levels lay on average 0.57 eV higher in r²SCAN than in the RPA with G₀W₀'s edge, and 0.40 higher in HSE06 (19 and 14% of G₀W₀'s gap). DD-PBE0's and HISS's differed from the RPA's by 2 and 5% of it (root mean squares), though their gaps are 17% wider. Those tests were made before starts that rearrange the film were added at −1. With about twice the starts, that form's energy then stayed within 0.05 eV at 11 of 16 sites, fell at two, by up to 0.7 eV (about half of r²SCAN's gap), and rose at three, by up to 0.5. In cells eight times as large, 20 forms with two electrons trapped beside one H were relaxed again too. Five of the nine whose filled level lay over r²SCAN's conduction edge or within 0.3 eV of it gave them to the band, but none of 11 deeper ones. With their electrons kept, their levels moved by 0.05 eV (root mean square; 3% of r²SCAN's gap). ", "lab_check": "We found no measured thermodynamic level or formation energy of this defect in an amorphous film, so those and their trends with composition are unchecked. In crystalline ZnO, r²SCAN makes H on an O site a shallow donor, as is observed. Five of hydrogen's harmonic wavenumbers in crystalline ZnO and In₂O₃ were 5.3% from measured ones in r²SCAN (root mean square, with the stretches' anharmonicity taken out), which just misses our bar of 5%. This defect's two were 8% low and 5% high. HSE06's gap of amorphous InGaZnO₄ is 21% under measured ones, and DD-PBE0's and HISS's are 8 to 9% over.", "cell": {"atoms": "In36 Ga18 Zn18 O99", "side_Å": 13.0, "film's_density_g/cm³": 6.1}, "site": "cell 3, site 140 (GaZn2), an O that was chosen at random, apart from its cell's others", "that_O_in_the_perfect_film": {"its_metals_(and_how_many_O_each_has)": "Ga at 1.81 Å (4 O), Zn at 1.93 Å (4 O), Zn at 1.98 Å (4 O)", "Bader_charge_e": -1.31, "electron's_potential_energy_over_the_mean_at_O_eV": -0.02, "atoms_within_3.5_Å_xyz": "O 0.00 0.00 0.00; Ga -0.82 -0.24 -1.59; Zn 0.89 1.71 0.10; Zn -0.24 -0.86 1.77; Zn 2.51 -0.94 0.28; O 2.69 0.98 0.00; O 1.33 -2.16 1.45; O -2.49 -1.17 -1.26; O -0.06 -1.61 -2.63; O -1.31 1.22 -2.58; O -1.59 -2.17 1.76; O -0.39 0.45 3.20; O 0.29 3.23 -0.90; O 0.79 2.75 1.82; Zn -3.02 -1.55 0.68"}, "cell's_gap_eV": {"r²SCAN": 1.32, "HSE06": 2.39, "DD-PBE0": 3.25, "HISS": 3.36, "HSE06, relaxed": 2.46}, "calculated_static_permittivity_in_the_correction": 13.8, "charges": [{"charge": "+1", "starting_structures": "28", "hydrogen_is": "H on metal", "hydrogen": [{"nearest_O_Å": 2.779, "its_metals": "Ga at 1.61 Å (3 O), Zn at 1.85 Å (3 O)", "Bader_charge_e": -0.43}], "from_the_chosen_site_Å": 0.42, "film's_change": {"furthest_move": "Zn by 1.04 Å", "move_over_0.5_Å": "1 Zn and 1 O", "bonds_broken": "1 Zn–O", "bonds_made": "1 Ga–O and 2 Zn–O"}, "atoms_within_3.5_Å_xyz": "H 0.00 0.00 0.00; Ga -0.68 -0.45 -1.39; Zn 1.07 1.48 0.31; O 2.71 0.58 0.13; O -2.30 -1.40 -0.96; O -1.22 0.96 -2.41; O 0.08 -1.85 -2.33; O 0.37 2.94 -0.66; Zn 2.80 -1.26 0.65; O 0.95 2.44 2.04; O 1.54 -2.39 1.76; Ga -1.12 2.70 -1.68; Zn 0.19 -1.58 2.99; O -1.14 -2.54 1.94; Zn -2.69 -1.91 0.98", "H's_wavenumbers_cm⁻¹": [1710, 843, 596], "formation_energy_eV": {"r²SCAN": 2.72, "HSE06": 2.75, "DD-PBE0": 3.12, "HISS": 3.32, "HSE06, relaxed": 2.84}, "of_which_the_images'_correction_in_r²SCAN_eV": 0.09, "a_lower_form_one_hop_away": {"hop": "from H on metal to a hydroxyl", "barrier_in_r²SCAN_eV": 1.73, "formation_energy_eV": {"r²SCAN": 2.51, "HSE06": 2.58, "DD-PBE0": 2.99, "HISS": 3.4, "HSE06, relaxed": 2.69}}, "to_add_for_a_free_energy_eV": {"for its O, against 0.2 bar of O₂": {"100 °C": -0.38}, "for its H, against 0.05 bar of H₂": {"100 °C": 0.31}, "note": "Those two gases can't be in equilibrium together. In H₂, water sets a far lower potential for O, which wasn't calculated."}}, {"charge": "0", "starting_structures": "8, of which 8 gave electrons to the conduction band", "no_form": "r²SCAN found none here, and the hybrids weren't tried."}, {"charge": "−1", "starting_structures": "67, of which 39 gave electrons to the conduction band, 2 trapped their charge elsewhere in the film and 2 went to another place or bonding", "hydrogen_is": "H on metal", "hydrogen": [{"nearest_O_Å": 2.403, "its_metals": "Zn at 1.80 Å (4 O), In at 1.98 Å (5 O), Zn at 2.07 Å (4 O), Zn at 2.17 Å (3 O)", "Bader_charge_e": -0.49}], "trapped_electrons": {"of_the_highest_filled_level": "Ga with 3 O has 25% (and gains 0.86 e), Zn with 3 O has 14% (and gains 0.31 e)", "closest_of_those_metals": "Ga–Zn at 2.49 Å, against 3.10 in the perfect film"}, "from_the_chosen_site_Å": 1.83, "film's_change": {"furthest_move": "Zn by 0.68 Å", "move_over_0.5_Å": "1 Zn"}, "atoms_within_3.5_Å_xyz": "H 0.00 0.00 0.00; Zn -1.06 -1.17 0.86; In 0.41 1.14 1.56; Zn 1.47 -0.95 -1.11; Zn -0.34 1.42 -1.61; O 0.37 -2.37 -0.01; O 1.60 0.95 -1.63; O -1.62 0.49 1.94; O -0.37 2.62 0.09; O 1.38 -0.71 2.31; O 2.94 -1.19 0.27; O 2.34 1.80 1.19; O -2.50 -2.22 0.24; Ga -1.67 -0.12 -3.03", "H's_wavenumbers_cm⁻¹": [1184, 1131, 708], "trapped_electrons'_Kohn–Sham_level_eV": {"r²SCAN": -0.2, "HSE06": -0.81, "DD-PBE0": -1.6, "HISS": -1.37, "HSE06, relaxed": -0.94}, "formation_energy_eV": {"r²SCAN": 4.88, "HSE06": 4.64, "DD-PBE0": 4.32, "HISS": 4.78, "HSE06, relaxed": 4.61}, "of_which_the_images'_correction_in_r²SCAN_eV": 0.09, "to_add_for_a_free_energy_eV": {"for its O, against 0.2 bar of O₂": {"100 °C": -0.38}, "for its H, against 0.05 bar of H₂": {"100 °C": 0.3}, "note": "Those two gases can't be in equilibrium together. In H₂, water sets a far lower potential for O, which wasn't calculated."}}], "level_(+1/−1)_from_the_conduction_edge_eV": {"r²SCAN": 1.08, "HSE06": 0.95, "DD-PBE0": 0.6, "HISS": 0.73, "HSE06, relaxed": 0.89}, "that_level_with_the_lower_forms_one_hop_away_eV": {"r²SCAN": 1.18, "HSE06": 1.03, "DD-PBE0": 0.67, "HISS": 0.69, "HSE06, relaxed": 0.96}, "stable_charge_at_the_conduction_edge,_before_any_hop": {"r²SCAN": "+1", "HSE06": "+1", "DD-PBE0": "+1", "HISS": "+1", "HSE06, relaxed": "+1"}, "those_methods_agree_on_it": true, "formation_energy_of_this_site's_vacancy_with_no_H,_before_any_settling_elsewhere,_by_charge_eV": {"+2": {"r²SCAN": 3.28, "HSE06": 3.33, "DD-PBE0": 4.1, "HISS": 4.39, "HSE06, relaxed": 3.49}, "0": {"r²SCAN": 3.49, "HSE06": 3.38, "DD-PBE0": 3.43, "HISS": 3.87, "HSE06, relaxed": 3.42}}, "energy_of_filling_it_from_H₂,_for_each_H,_with_electrons_at_the_conduction_edge_eV": {"from charge 0 to +1": {"r²SCAN": -0.77, "HSE06": -0.63, "DD-PBE0": -0.3, "HISS": -0.55, "HSE06, relaxed": -0.59}, "from charge +2 to +1": {"r²SCAN": -0.56, "HSE06": -0.58, "DD-PBE0": -0.97, "HISS": -1.07, "HSE06, relaxed": -0.65}}, "notes": ["At charge −1, in r²SCAN, the highest filled level lies over the conduction edge or within 0.3 eV of it, so in a larger cell the band may take its electrons."], "note_on_the_runs": "A run of rough relaxations has up to four, with the time of all and the steps of the longest.", "run_times": ["rough r²SCAN relaxations of a search, in our DFT code, 14 runs (171 atoms): 52 to 419 s each on 8 vCPUs (AMD EPYC).", "relaxations with a learned potential, and not DFT, 2 runs (171 atoms): 6 to 7 s each on one shared H100.", "rough r²SCAN relaxations of a search, in our DFT code, 25 runs (171 atoms): 163 to 1,904 s each on 4 vCPUs (AMD EPYC, Intel Xeon).", "r²SCAN relaxation and single point, in our DFT code, 4 runs (171 atoms): 168 to 290 s each on 8 vCPUs (AMD EPYC).", "single points in HSE06, DD-PBE0, HISS, with the search for lower states, in our DFT code, 2 runs (171 atoms): 39 to 40 s each on one H200.", "HSE06 relaxation and single point, in our DFT code, 2 runs (171 atoms): 23 to 24 s each on one H200.", "r²SCAN force constants by finite differences, in our DFT code, 3 runs (171 atoms): 211 to 350 s each on 8 vCPUs (AMD EPYC).", "single points in HSE06, DD-PBE0, HISS, with the search for lower states, in our DFT code (171 atoms): 43 s on one H100.", "HSE06 relaxation and single point, in our DFT code (171 atoms): 35 s on one H100.", "the molecule O₂ in each method, in our DFT code (2 atoms): 291 s on 8 vCPUs (AMD EPYC).", "the molecule H₂ in each method, in our DFT code (2 atoms): 179 s on 8 vCPUs (AMD EPYC).", "single points in r²SCAN, HSE06, DD-PBE0, HISS, with the search for lower states, in our DFT code (171 atoms): 134 s on one H200.", "single points in HSE06, with the search for lower states, in our DFT code (171 atoms): 36 s on one H200."]}